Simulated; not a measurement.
{"formula": "ScIrGa2", "space_group": "P2_1/m", "property": "Mössbauer parameters", "of": {"nucleus": "193Ir"}, "method": {"name": "r²SCAN", "program": "dft", "known_error": "These runs use's own PAW data, which differ from the ground state's."}, "notes": ["Spin–orbit coupling is left out, which can move the gradients at and beside Ir. In our tests it moved some heavy elements' by next to nothing, and Bi's in Bi₂Se₃ by over half."], "structure": {"cell": {"a": 4.199, "b": 6.608, "c": 5.245, "beta": 113.28}, "sites": [["Sc", "2e", 0.0827, 0.25, 0.1653], ["Ir", "2e", 0.7987, 0.25, 0.5933], ["Ga", "4f", 0.3681, 0.0506, 0.7341]], "relaxed_in": "r²SCAN", "starting_structure": "a calculated one from the Open Quantum Materials Database"}, "values": {"sites": {"Ir": {"isomer_shift_mm_per_s": 0.61, "quadrupole_splitting_mm_per_s": 2.04, "Vzz_1e21_V_per_m2": 13.0, "asymmetry": 0.32, "Vzz_axis": "along b"}}}, "ground_state": {"method": "r²SCAN", "program": "dft", "energy_above_hull_meV_per_atom": 26, "magnetic_order": "none"}, "notes_on_the_results": {"notes": ["The parameters are for atoms at rest. Velocities are for the γ ray of 73 keV. The splitting has the sign of eQVzz, for the ground level's tabulated quadrupole moment Q of +751 mb (Stone, IAEA, INDC(NDS)-0833, 2021).", "By Löwdin's projections in the DFT code, Ir's d orbitals hold 8.14 electrons, and dxy + dx²−y² − (dxz + dyz)/2 − dz² is +0.02, with z along the axis of Vzz. These counts move charge from anions to cations, so they compare only between sites with like neighbours, and to about 0.03 electron. A positive imbalance makes Vzz more positive, but uneven p orbitals, which aren't counted, often outweigh it.", "The isomer shift is against Ir metal, from the density at the nucleus by a straight line that is fitted to the measured shifts of 7 sites. So few sites make the known error itself unsure, and five of them are complex ions, which we calculated in salts of our own choice.", "The remaining notes are on the crystal's structure and ground state.", "The crystal's structure is within 0.1 Å of space group Cmcm."]}, "run_times": {"this_property": ["r²SCAN single point with electric field gradients (8 atoms, 3,072 k-points): 1.7 min on 16 vCPUs (Intel Xeon).", "r²SCAN single point with electric field gradients on a coarser k-mesh as a check (8 atoms, 1,456 k-points): 87 s on 4 vCPUs (Intel Xeon).", "r²SCAN single point (8 atoms, 720 k-points): 15 s on 16 vCPUs (AMD EPYC).", "Together these used 36 vCPU-minutes."]}}